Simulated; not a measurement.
{"formula": "Ba2Pb2Cu2TaO8Cl", "space_group": "P4/mmm", "property": "effective masses", "method": {"name": "r²SCAN without spin–orbit coupling or phonons, as the bare bands' conductivity masses, averaged over each edge's carriers at 300 K", "program": "The DFT code and BoltzTraP2 26.3.1", "known_error": "We have no test on magnets, whose masses depend strongly on the functional."}, "notes": ["A carrier's mass is the harmonic mean over directions.", "The distance to the next band is the least at one k-point, among the states within 0.1 eV of the edge.", "Spin–orbit coupling on its heavy atoms can change the masses markedly.", "The moments are held in their order, which a real crystal may have lost at 300 K. Another order, even of nearly the same energy, can halve or double a heavy mass.", "Values are capped at 50 mₑ. A heavier mass is only rough, and the interpolation's noise can make it far too light.", "The remaining notes are on the crystal's structure and ground state.", "r²SCAN binds monovalent Cu in oxides too weakly against divalent Cu and the metal, by about 0.1 eV for each Cu atom in our test against measurement. So it makes Cu₂O unstable against CuO and Cu, though the real one is stable.", "r²SCAN can choose the wrong magnetic order, or give one to a crystal that really has none."], "caution": "Some of these results are doubtful; see the notes after them.", "structure": {"cell": {"a": 3.96, "c": 15.687}, "sites": [["Ba", "2g", 0, 0, 0.1507], ["Pb", "2g", 0, 0, 0.3801], ["Cu", "2h", 0.5, 0.5, 0.2778], ["Ta", "1c", 0.5, 0.5, 0], ["O", "2f", 0, 0.5, 0], ["O", "2h", 0.5, 0.5, 0.1252], ["O", "4i", 0, 0.5, 0.2879], ["Cl", "1d", 0.5, 0.5, 0.5]], "relaxed_in": "r²SCAN", "starting_structure": "a calculated one from the Materials Project"}, "values": {"electron_mass_mₑ": 1.1, "electron_masses_by_direction_mₑ": {"in the ab plane": 0.7, "along c": "over 50"}, "electron_density_of_states_mass_mₑ": 1.7, "effective_density_of_conduction_states_at_300_K_per_cm3": 5.3e+19, "distance_to_the_next_conduction_band_of_its_spin_eV": 0.03, "hole_mass_mₑ": 0.76, "hole_masses_by_direction_mₑ": {"in the ab plane": 0.51, "along c": "over 50"}, "hole_density_of_states_mass_mₑ": 3.0, "effective_density_of_valence_states_at_300_K_per_cm3": 1.3e+20, "distance_to_the_next_valence_band_of_its_spin_eV": 0.0}, "ground_state": {"method": "r²SCAN", "program": "dft", "energy_above_hull_meV_per_atom": 6, "magnetic_order": "antiferromagnetic"}, "notes_on_the_results": {"notes": ["Electrons: 0.70 mₑ in the ab plane and 170 along c, with a harmonic mean of 1.05. Their density-of-states mass, with all bands and valleys, is 1.65 mₑ. At the edge's own wavevector, the next band of its spin lies 0.05 eV higher. Among the states within 0.1 eV of the edge, that vertical distance falls to about 0.03 eV.", "Holes: 0.51 mₑ in the ab plane and over 850 along c, with a harmonic mean of 0.76. Their density-of-states mass, with all bands and valleys, is 2.99 mₑ. Two bands of one spin meet at the edge, to within 5 meV.", "HSE06 puts a band edge in another valley, so the masses may differ from these.", "The gap of these bands, 0.60 eV, is well under HSE06's, 2.52, but HSE06 can overstate the gaps of such compounds, so either may be the nearer.", "The magnetic cell is twice as large as the crystal's primitive cell. That folds the bands, so the next band can be the same one, brought from another wavevector.", "The remaining notes are on the crystal's structure and ground state.", "The crystal's relaxation began in space group Amm2 with 16 atoms in the primitive cell, and ended within 0.03 Å of the higher symmetry of space group P4/mmm.", "Without a U, the gap in r²SCAN of a compound with moments on an open d shell can be several times too narrow."]}, "run_times": {"this_property": ["r²SCAN single point with band energies, 9 runs (32 atoms, 100 k-points, spin-polarised): from 18 s (bands at 27 k-points) to 3.3 min (bands at 160 k-points) on 16 vCPUs, summing to 14 min.", "BoltzTraP2, band interpolation and Boltzmann transport (32 atoms, 14 bands, 274 irreducible k-points): 9 s on 4 vCPUs (Intel Xeon).", "Together these used 3.8 vCPU-hours."]}}